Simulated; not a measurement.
{"step": "CH3CCH2* → CH2CCH2* + H*", "face": "IrAl(110)", "about": "Part of a network of reactions for the thermal atomic layer deposition of IrAl on itself. The slab was cut from the crystal at rev-vdW-DF2's lattice (a = 3.006 Å), and is 6.5 Å thick, with its lowest 50% of atoms held and Al and Ir outermost. In rev-vdW-DF2 it had the lowest surface energy, by only 1 to 3%, of 8 endings of 5 low-index faces that aren't polar, each in its smallest cell, at chemical potentials midway between those of the film's equilibria with its two neighbouring solids. In rev-vdW-DF2's tests of this slab with Cl, CO and an adatom, a finer k-mesh than the energies' moved an energy of adsorption by up to 0.04 eV (2.2%), a wider cell (where the site was the same) by 0.02 eV (1.0%), and more held layers by 0.08 eV (4.1%), where the percentages are of those energies' mean size.", "method": "Plane-wave PAW DFT in our DFT code. rev-vdW-DF2 made the structures and vibrations, from starts that learned potentials proposed, and r²SCAN+rVV10, optB88-vdW and RPBE are single points on those structures. optB88-vdW is close kin to rev-vdW-DF2, so their agreement shows little, and RPBE has no dispersion, so it binds large fragments too weakly. A star marks what is adsorbed. Each fragment is alone in its cell on a clean face, where a film that grows is crowded and rough. Energies are electronic, with no zero-point energy unless they say so. The slab is Al32Ir32, with its lowest 32 atoms held, in a cell of 1.02 nm² by 22.5 Å, with a dipole correction. Its k-mesh is 2×2 shifted for structures and 3×3 for energies, which are extrapolated from a Gaussian smearing of 0.2 eV. Each energy had a search for lower electronic states. rev-vdW-DF2's also tested for a magnet, and the other methods have spin only where it found one. Wavenumbers are with the slab held still, so by the reduced mass the stretch of a bond to one of its atoms is too low, by up to about half where that atom is much the lighter. Reactants and products are each at their lowest found, and apart, from runs that aren't among those timed here. Atoms count as bonded within 1.22 times the sum of their covalent radii plus 0.1 Å, and hollows of different stacking aren't told apart.", "search": "The learned potential PET-MAD began 18 scans and 40 guesses with the bonds half made, and refined the lowest, which it also tried at 24 other places. Another learned potential climbed from 32 copies of the lowest tops. DFT tried 4 of the lowest paths, and a lower one may exist. Moves between sites and conformers are taken to be faster than the step. One calculator jumped between all these structures, which is the likely cause of any warning on its trajectory's energy.", "known_errors": ["Against 15 barriers of small molecules on Ru, Rh, Ir and NiAl, derived from measurements (three are those of functionals that match molecular beams, one of them RPBE), the mean absolute error was 0.41 eV (46% of the mean size) in rev-vdW-DF2, 0.50 (55%) in r²SCAN+rVV10, 0.35 (39%) in optB88-vdW and 0.16 (18%) in RPBE. On average rev-vdW-DF2 put the 7 from the gas 0.56 eV (77%) too low, the 5 splittings on the surface 0.29 eV (31%) too low and the 3 recombinations 0.28 eV (22%) too high. In rev-vdW-DF2, 29 differences between them of over 0.2 eV (0.87 on average) were 58% off, and 86% had the right sign. So rev-vdW-DF2 missed our pass mark (0.2 eV and 25%, with differences under 50% off and 85% right in sign). RPBE met it. Trends between faces are barely tested. No measured case had a halogen, a precursor or a large ligand, or was on Mo or a silicide.", "A random 162 steps were searched again on PET-MAD alone, about three times as hard and from another seed. In rev-vdW-DF2 its top was over 0.1 eV lower (about 14% of a typical barrier) in 24, and that much higher in 11. Only 10 of the lower ones were converged saddles that lead to the products, and those were at most 0.5 eV lower.", "As a test of the program alone, VASP made r²SCAN+rVV10 single points on the same structures for 1099 steps of smaller fragments without spin. Its barriers differed from our DFT code's by a mean 0.004 eV (0.6% of their mean size), and by at most 0.03."], "outcome": "The top is a saddle that was converged on DFT's forces, with a negative curvature along its mode. DFT relaxations from its two sides gave the structures before and after it. Those could stop at 0.05 eV/Å, so either may be a shelf and no true minimum.", "top_above_the_reactants_eV": {"rev-vdW-DF2": 0.71, "r²SCAN+rVV10": 0.69, "optB88-vdW": 0.71, "RPBE": 0.89, "range": "0.20 eV, 27% of their mean size (0.02 eV without RPBE)"}, "reaction_energy_eV": {"rev-vdW-DF2": -0.03, "r²SCAN+rVV10": -0.04, "optB88-vdW": -0.07, "RPBE": 0.17, "range": "0.24 eV, of values near zero (0.04 eV without RPBE)", "signs": "differ, but only by RPBE's"}, "rates": {"about": "By transition-state theory, at kT/h over the highest in free energy of the top and the two sides, with no tunnelling, diffusion or count of equivalent paths. Where two fragments meet, a constant is per site, and is to be multiplied by both coverages. The adsorbate's atoms vibrate harmonically on a rigid slab, with imaginary modes and those under 50 cm⁻¹ raised to that, which understates the entropy of what is loosely bound.", "°C": [200, 300, 400], "forward": {"rev-vdW-DF2_zero_point_change_to_the_top_eV": -0.12, "rev-vdW-DF2_prefactor_over_the_top_at_300_°C_per_s": "3.5e+12", "log10_rate_constant_per_s": {"rev-vdW-DF2": [6.2, 7.3, 8.1], "r²SCAN+rVV10": [6.4, 7.5, 8.3], "optB88-vdW": [6.2, 7.3, 8.2], "RPBE": [4.3, 5.8, 6.8], "range": [2.1, 1.7, 1.5], "range_without_RPBE": [0.2, 0.2, 0.2]}}, "backward": {"rev-vdW-DF2_zero_point_change_to_the_top_eV": 0.0, "rev-vdW-DF2_prefactor_over_the_top_at_300_°C_per_s": "2.3e+12", "log10_rate_constant_per_s": {"rev-vdW-DF2": [4.4, 5.8, 6.8], "r²SCAN+rVV10": [4.6, 5.9, 6.9], "optB88-vdW": [4.0, 5.5, 6.5], "RPBE": [4.6, 6.0, 6.9], "range": [0.6, 0.5, 0.4], "range_without_RPBE": [0.6, 0.4, 0.4]}}}, "in_rev-vdW-DF2": {"apart": {"CH3CCH2*": "C to 1 Ir; C to 2 Ir", "CH2CCH2*": "C to 1 Ir (×2); C to 1 Al", "H*": "H to 1 Ir"}, "along_the_path": {"before": {"eV_against_the_top_on_the_structures_mesh": -0.19, "parting_C5–H6_Å": 1.12, "bonded": "C to 1 Ir; C to 1 Al and 1 Ir"}, "top": {"eV_against_the_top_on_the_structures_mesh": 0.0, "parting_C5–H6_Å": 1.46, "bonded": "C to 1 Ir (×2); C to 1 Al and 1 Ir; H to 1 Ir"}, "after": {"eV_against_the_top_on_the_structures_mesh": -0.33, "parting_C5–H6_Å": 2.27, "bonded": "C to 1 Ir (×2); C to 1 Al; H to 1 Al and 1 Ir"}}, "at_the_top": {"bonds_to_the_slab_Å": {"C1–Ir(s)": [2.2], "C4–Al(s)": [1.99], "C4–Ir(s)": [2.44], "C5–Ir(s)": [2.32], "H6–Ir(s)": [1.67]}, "own_bonds_Å": {"C1–H2": 1.1, "C1–H3": 1.1, "C1–C4": 1.43, "C4–C5": 1.47, "C5–H7": 1.09, "C5–H8": 1.11}, "bader_charge_e": -0.78, "bader_charges_e": {"C1": -0.13, "H2": 0.02, "H3": 0.0, "C4": -0.63, "C5": -0.11, "H6": -0.01, "H7": 0.04, "H8": 0.03}, "work_function_eV": {"clean": 5.22, "with_it": 4.64}, "d_band_centre_of_the_bonded_atoms_when_clean_eV": -1.69, "largest_move_of_a_slab_atom_Å": 0.25, "wavenumbers_cm-1": "654i 106 195 214 337 391 442 490 562 770 854 920 945 1024 1123 1162 1261 1420 1443 1922 2906 2956 3016 3040", "structure_Å": "C1 0.00 0.00 1.99; H2 0.67 -0.51 2.69; H3 -1.05 -0.23 2.20; C4 0.31 1.33 1.58; C5 1.52 2.00 2.10; H6 2.82 1.97 1.45; H7 1.37 3.04 2.40; H8 2.03 1.44 2.90; Ir(s) 0.48 -0.41 -0.12; Al(s) -0.67 2.25 0.12; Ir(s) 2.24 2.10 -0.11"}}, "run_times": ["a search for a fragment's poses with the learned potential PET-MAD (72 atoms): 312 s on 16 vCPUs (Intel Xeon).", "a search for a step's saddles with the learned potential PET-MAD (72 atoms): 559 s on 16 vCPUs (AMD EPYC).", "rev-vdW-DF2 search for a saddle and its ends in our DFT code, with the learned potential PET-MAD choosing the steps, 2 runs (72 atoms): 198 to 1,776 s each on 16 vCPUs (AMD EPYC, Intel Xeon).", "rev-vdW-DF2 relaxation of a slab in our DFT code (64 atoms): 18 s on 16 vCPUs (AMD EPYC).", "rev-vdW-DF2 single point on a slab in our DFT code, with a search for lower electronic states, 3 runs (64 to 72 atoms): 18 to 373 s each on 16 vCPUs (AMD EPYC, Intel Xeon).", "r²SCAN+rVV10 single point on a slab in our DFT code, with a search for lower electronic states, 2 runs (64 to 72 atoms): 67 to 132 s each on 16 vCPUs (AMD EPYC, Intel Xeon).", "optB88-vdW single point on a slab in our DFT code, with a search for lower electronic states, 2 runs (64 to 72 atoms): 24 to 28 s each on 16 vCPUs (AMD EPYC).", "RPBE single point on a slab in our DFT code, with a search for lower electronic states, 2 runs (64 to 72 atoms): 18 to 66 s each on 16 vCPUs (AMD EPYC, Intel Xeon).", "searches for saddles and their ends with a learned potential, and not DFT (72 atoms): 15 s on one shared H100.", "rev-vdW-DF2 force constants of an adsorbate by finite differences in our DFT code, 2 runs (72 atoms): 613 to 847 s each on 16 vCPUs (Intel Xeon)."]}